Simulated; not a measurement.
{"material": "amorphous Ge₁₉Sb₁₇Se₆₄", "nominal_atomic_percent": {"Ge": 19.0, "Sb": 17.0, "Se": 64.0}, "how_its_cells_were_made": "A learned potential (a NEP) cooled 6 melts of about 100 atoms (starting temperature 1200 K) at 0.7 K/ps, under 0.3 GPa, and another, PET-MAD, annealed them. VASP, in r²SCAN+rVV10 without spin, then relaxed each glass's atoms and volume at 0 K. The melts were cooled under a load, which was chosen to bring six trial glasses near their measured densities. So fast a quench leaves more disorder than a real glass has, and the composition may really crystallise or unmix.", "cells": 6, "density": {"method": "The volume that VASP's r²SCAN+rVV10 gave after the learned potential's quench.", "known_error": "It was about 4% under the measured density in 32 chalcogenide glasses and films.", "g_per_cm3": 4.55}, "thermal_conductivity": {"method": "Calculated by the harmonic theory of Allen and Feldman, in r²SCAN+rVV10 without spin, by our plane-wave PAW DFT code. That relaxed each cell's atoms again at its volume, to 0.003 eV/Å, and found its force constants by perturbation theory, at 300 eV and Γ. They were interpolated to 4×4×4 wavevectors, with the long-ranged forces of the Born charges. A mode's diffusivity sums its couplings to the others by the heat flux, and we gave that sum's delta function a Gaussian's standard deviation of 0.36 to 0.38 meV, which is four spacings of the lower half of the modes. The modes have Bose–Einstein statistics, and the structure is frozen at every temperature. Anharmonicity, the long free paths of sound waves, any electrons' heat and a film's interfaces are left out.", "known_error": "It usually reads low, and it failed its check on changes. For about 35 chalcogenide glasses and films at room temperature, it gave a median of about 0.75 of the measured value, and 0.6 to 1.15 for eight in ten. Most bulk selenides read about 0.7, as did Ge₂Sb₂Te₅, the best-measured film, while one laboratory's films and two Te-rich glasses mostly read high. It followed the changes among bulk Ge–Ga–Se glasses, but among like tellurides it did worse than assuming none. Other temperatures are unchecked, and many such glasses soften or crystallise below 600 K.", "numerical_tests": "In tests on about ten chalcogenide cells, another k-point moved the value at 300 K by up to 4%, and the recommended 500 eV by about 1% at most. Leaving out the Born charges' forces lowered it by 2 to 6%. VASP's force constants, with our own sum, gave 7% more in one cell. Twice the atoms moved GeSe₂'s by −1 ± 3%.", "cautions": ["Some of these results are doubtful; see the notes after them."], "at_300_k_w_per_m_k": 0.139, "its_standard_error_over_the_cells": 0.002, "by_cell_at_300_k_w_per_m_k": {"1": 0.138, "2": 0.133, "3": 0.134, "4": 0.138, "5": 0.143, "6": 0.147}, "thermal_diffusivity_at_300_k_mm2_per_s": 0.109, "by_temperature_w_per_m_k": {"100 K": 0.125, "150 K": 0.133, "200 K": 0.136, "250 K": 0.138, "300 K": 0.139, "400 K": 0.14, "500 K": 0.14, "600 K": 0.141}, "notes_on_the_results": {"cautions": ["In cells 5 and 6, some interpolated modes away from Γ are imaginary, and are left out."]}}, "minimum_thermal_conductivity": {"method": "Cahill and Pohl's formula, for comparison, with the speeds of sound from Voigt's averages of VASP's r²SCAN+rVV10 elastic constants. For those a learned potential proposed how the ions follow a strain.", "known_error": "It reads high. For about 35 chalcogenides, the value at 300 K was a median 1.3 times the measured one, and 1.1 to 2.1 for eight in ten. Such cells' Young's moduli average about 14% under the measured ones, so the speeds are probably a little low.", "longitudinal_and_transverse_speeds_km_per_s": [2.11, 1.13], "at_300_k_w_per_m_k": 0.24, "at_high_temperature_w_per_m_k": 0.25}, "thermodynamics": {"method": "Our harmonic sums over the same r²SCAN+rVV10 modes of our DFT code, at constant volume.", "known_error": "They weren't checked against measurements. They leave out anharmonicity, expansion, the glass transition and the configurational entropy.", "heat_capacity_j_per_g_k": {"100 K": 0.207, "150 K": 0.245, "200 K": 0.263, "250 K": 0.273, "300 K": 0.279, "400 K": 0.285, "500 K": 0.288, "600 K": 0.29}, "vibrational_entropy_at_300_k_j_per_k_and_mole_of_atoms": 42.0, "zero_point_energy_mev_per_atom": 26.0}, "vibrations": {"method": "Our sums over the same harmonic r²SCAN+rVV10 modes and Allen–Feldman diffusivities of our DFT code, with the cells pooled. A participation ratio is 1 where all atoms share a mode's energy equally.", "known_error": "They weren't checked against measurements. In four cells of various glasses, VASP's wavenumbers agreed within about 5 cm⁻¹ (root mean square). So small a cell describes the lowest band poorly, and overstates a localised mode's participation ratio.", "columns": ["per cent of the modes", "their mean diffusivity in mm²/s", "per cent of the conductivity at 300 K", "their mean participation ratio at Γ", "per cent of the infrared intensity at Γ, by the Born charges of every cell"], "by_wavenumber_per_cm": {"0 to 20": [3.0, 0.45, 12.8, 0.41, 0.3], "20 to 40": [8.9, 0.276, 23.6, 0.47, 1.0], "40 to 60": [10.5, 0.195, 19.5, 0.46, 2.0], "60 to 80": [11.5, 0.144, 15.7, 0.44, 2.9], "80 to 100": [11.0, 0.105, 11.0, 0.42, 4.2], "100 to 120": [7.3, 0.067, 4.6, 0.34, 3.5], "120 to 140": [4.6, 0.041, 1.8, 0.23, 3.2], "140 to 160": [2.2, 0.017, 0.4, 0.11, 3.5], "160 to 180": [3.3, 0.033, 1.0, 0.11, 11.8], "180 to 200": [8.2, 0.043, 3.2, 0.2, 16.1], "200 to 220": [8.7, 0.032, 2.5, 0.18, 9.5], "220 to 240": [3.8, 0.013, 0.4, 0.08, 4.5], "240 to 260": [3.0, 0.021, 0.5, 0.09, 9.6], "260 to 280": [4.9, 0.032, 1.3, 0.12, 13.0], "280 to 300": [5.7, 0.028, 1.3, 0.11, 9.7], "300 to 320": [3.3, 0.016, 0.4, 0.08, 5.2], "320 to 340": [0.2, 0.001, 0.0, 0.04, 0.1]}}, "dielectric_response": {"method": "Perturbation theory in r²SCAN+rVV10 by our DFT code, on one shifted k-point, with the ions' part from the harmonic modes at Γ. One soft mode can dominate that part in a cell, so these are medians over every cell.", "known_error": "These weren't checked against measurements, and defect levels in a quenched cell's gap can inflate them. In 99 chalcogenide cells the electronic constant was a median 6% above that of a method in VASP, and the static one 9%. In cells 1 and 6, the program warned that the k-points may be too few for this response.", "electronic_dielectric_constant": 7.36, "static_dielectric_constant": 12.0, "mean_born_charges_e": {"Ge": 2.47, "Sb": 2.58, "Se": -1.42}}, "run_times": ["r²SCAN+rVV10 relaxation, perturbation theory with a field and Allen–Feldman sums in our DFT code, 6 runs (98 to 102 atoms): 1,086 to 2,542 s each on 16 vCPUs (AMD EPYC)."]}